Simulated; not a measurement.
{"conductor": "Ru (hcp)", "boundary": "(10-12)[1-210] symmetric tilt boundary", "disorientation_deg": 85, "guest": "Mg", "series": ["The resistance that guests add to the (10-12)[1-210] symmetric tilt boundary of Ru (hcp)", "The resistance that Mg adds to conductors' grain boundaries"], "method": "Landauer transmission at zero bias between two semi-infinite perfect crystals, from plane-wave PAW DFT in our DFT code, in r²SCAN, PBEsol and LAK (the meta-GGA of Lebeda, Aschebrock and Kümmel), all on one structure. The junction's potential comes from a slab of 62 atoms, with about 15 Å or more of each crystal, k-points that span 38 Å or more, a Gaussian smearing of 0.1 eV and no search for lower electronic states. Each crystal's potential comes from a bulk run of its own. The plane waves fade out smoothly around 450 eV in r²SCAN, 360 eV in PBEsol and 570 eV in LAK. The conductance per area, G, is averaged over the electrons' energies at 300 K, with the atoms at rest, and is summed over 1,260 inequivalent k-points in r²SCAN, which the program refined. With G₁ and G₂ the perfect crystals' ballistic conductances, the specific resistance is 1/G − (1/G₁ + 1/G₂)/2, a formula that takes the arriving electrons' directions to be randomised. 1 fΩ m² is 10⁻¹⁵ Ω m². Those sizes and methods are of the cell with 5.84 guests per nm². The clean boundary has the same cutoffs, in its own repeat.", "structure_found_by": "The clean boundary is flat, ordered and at 0 K. 2,447 trials on interatomic potentials, ranked by the learned potential PET-MAD, proposed its forms. r²SCAN relaxed the best in a periodic bicrystal, whose boundaries are about 13 Å apart, and this is the lowest that ended soundly, or the simplest that ties with it. It was then set between two perfect crystals at r²SCAN's lattice, which were held at the offset of that bicrystal's grains, and r²SCAN relaxed the 19 Å between them again, in a slab with about 7 Å or more of each. At 1.46 guests per nm², a learned potential proposed the guest's sites, r²SCAN relaxed 6 of them, and the lowest sound one was taken. Each denser cell starts from that site in a smaller repeat, with no new search, so it needn't be the lowest form at its coverage, and whether it would form wasn't calculated. Every cell was relaxed as a bicrystal with guests at one of its two boundaries, whose grains could part and slide, and then between perfect crystals as the clean one was. The guests are an ordered array, and not a random one. The dilute guest had no moment over 0.1 μB, so no cell has spin.", "tests": "On 15 ordered grain boundaries in 11 conductors, 25 Å of each crystal in the slab changed the resistance by at most 0.5%. Relaxing a region about 10 Å thicker around each of those boundaries changed its resistance by at most 2%. As a second code, SIESTA with TBtrans repeated 200 of our smaller ordered boundaries in PBEsol, on the same structures and by the same formula. Of those, 95 had a guest, and 183 were drawn at random. It gave no result on 2 more. Our DFT code's whole resistance differed from SIESTA's by a median 1.3%, and by at most 20%. In seven null tests, in which the guest was the host's own atom in a shaken supercell, the resistance came within 1.5% of the clean boundary's, and our margin for a real change is twice that. Without the refined run, what the guests add in the main method moved by a median 0.2% of the clean boundary's resistance, and by at most 3%, in 51 cells of 19 cases. A null test at copper's coherent twin was then 3.6% off, so without that run the margin is 7% at a boundary that reflects under a tenth.", "lab_check": "We found no usable measurement of what a known amount of an impurity adds to a boundary's resistance. On elemental metals' clean boundaries this method missed its lab check, as in earlier studies, since real polycrystals resisted up to several times as much.", "the_dilute_site": {"about": "In r²SCAN, PBEsol and RPBE, on r²SCAN's structures, scaled to each method's lattice, at a fixed length and at 0 K. A negative energy favours the boundary over the guest's lowest site in the bulk. In 20 tests, twice the area moved such an energy by about 0.04 eV on average (3 to 6% of the mean size), and by 0.2 eV at most. The lab check above isn't of these energies.", "sort": "in place of Ru", "distance_from_the_boundary's_plane_A": 0.0}, "by_coverage": [{"guests_per_nm2": 1.46, "guests'_spacing_along_their_rows_and_between_those_A": [8.3, 8.2], "doubts": ["Some of these results are doubtful; see the notes after them."], "results": {"r²SCAN": {"specific_resistance_fOhm_m2": 0.59, "conductance_per_fOhm_m2": 0.8596, "perfect_crystal's_ballistic_conductance_per_fOhm_m2": 1.74, "percent_of_channels_reflected": 50.7, "program's_estimate_of_the_k_sum's_error_in_the_conductance_percent": 0.9}, "PBEsol": {"specific_resistance_fOhm_m2": 0.591, "conductance_per_fOhm_m2": 0.8565, "perfect_crystal's_ballistic_conductance_per_fOhm_m2": 1.73, "percent_of_channels_reflected": 50.6, "program's_estimate_of_the_k_sum's_error_in_the_conductance_percent": 0.9}, "LAK": {"specific_resistance_fOhm_m2": 0.594, "conductance_per_fOhm_m2": 0.8582, "perfect_crystal's_ballistic_conductance_per_fOhm_m2": 1.75, "percent_of_channels_reflected": 50.9, "program's_estimate_of_the_k_sum's_error_in_the_conductance_percent": 0.9}}, "clean_boundary's_specific_resistance_fOhm_m2": {"r²SCAN": 0.544, "PBEsol": 0.544, "LAK": 0.55}, "added_resistance_fOhm_m2": {"r²SCAN": 0.046, "PBEsol": 0.047, "LAK": 0.043}, "added_as_percent_of_the_clean": {"r²SCAN": 8, "PBEsol": 9, "LAK": 8}, "agreement": "All 3 methods with a value have it raise the resistance, by 8% to 9%.", "in_r²SCAN": {"guest's_neighbours_within_1.25_times_its_shortest_bonds_A": {"Ru": [2.63, 2.73, 2.73, 2.76, 2.76, 2.76, 2.76, 2.97, 2.97, 2.97, 2.97, 2.98, 2.98]}, "widening_over_the_clean_boundary_A": 0.04, "grains'_slide_from_the_start_A": 0.0, "largest_change_in_a_distance_under_3.5_A_from_the_start_A": 0.01, "guest's_Bader_charge_e": 1.6}, "notes_on_the_results": {"doubts": ["In r²SCAN and PBEsol and LAK this cell or the clean one lacks the second, refined self-consistent run, so their difference is less sure.", "In the transmission's longer slab r²SCAN leaves a force of 0.13 eV/Å on a relaxed atom."]}}, {"guests_per_nm2": 2.92, "guests'_spacing_along_their_rows_and_between_those_A": [5.4, 6.3], "doubts": ["Some of these results are doubtful; see the notes after them."], "results": {"r²SCAN": {"specific_resistance_fOhm_m2": 0.62, "conductance_per_fOhm_m2": 0.8374, "perfect_crystal's_ballistic_conductance_per_fOhm_m2": 1.74, "percent_of_channels_reflected": 51.9, "program's_estimate_of_the_k_sum's_error_in_the_conductance_percent": 0.9}, "PBEsol": {"specific_resistance_fOhm_m2": 0.621, "conductance_per_fOhm_m2": 0.8342, "perfect_crystal's_ballistic_conductance_per_fOhm_m2": 1.73, "percent_of_channels_reflected": 51.8, "program's_estimate_of_the_k_sum's_error_in_the_conductance_percent": 0.9}, "LAK": {"specific_resistance_fOhm_m2": 0.624, "conductance_per_fOhm_m2": 0.8355, "perfect_crystal's_ballistic_conductance_per_fOhm_m2": 1.75, "percent_of_channels_reflected": 52.1, "program's_estimate_of_the_k_sum's_error_in_the_conductance_percent": 0.9}}, "clean_boundary's_specific_resistance_fOhm_m2": {"r²SCAN": 0.544, "PBEsol": 0.544, "LAK": 0.55}, "added_resistance_fOhm_m2": {"r²SCAN": 0.075, "PBEsol": 0.077, "LAK": 0.074}, "added_as_percent_of_the_clean": {"r²SCAN": 14, "PBEsol": 14, "LAK": 13}, "agreement": "All 3 methods with a value have it raise the resistance, by 13% to 14%.", "in_r²SCAN": {"guest's_neighbours_within_1.25_times_its_shortest_bonds_A": {"Ru": [2.62, 2.71, 2.71, 2.75, 2.75, 2.75, 2.75, 2.97, 2.97, 2.97, 2.97, 2.99, 2.99]}, "widening_over_the_clean_boundary_A": 0.09, "grains'_slide_from_the_start_A": 0.0, "largest_change_in_a_distance_under_3.5_A_from_the_start_A": 0.09, "guest's_Bader_charge_e": 1.61}, "notes_on_the_results": {"doubts": ["In r²SCAN and PBEsol and LAK this cell or the clean one lacks the second, refined self-consistent run, so their difference is less sure.", "In the transmission's longer slab r²SCAN leaves a force of 0.11 eV/Å on a relaxed atom."]}}, {"guests_per_nm2": 5.84, "guests'_spacing_along_their_rows_and_between_those_A": [2.7, 6.3], "doubts": ["Some of these results are doubtful; see the notes after them."], "results": {"r²SCAN": {"specific_resistance_fOhm_m2": 0.897, "conductance_per_fOhm_m2": 0.6801, "perfect_crystal's_ballistic_conductance_per_fOhm_m2": 1.74, "percent_of_channels_reflected": 61.0, "program's_estimate_of_the_k_sum's_error_in_the_conductance_percent": 0.8}, "PBEsol": {"specific_resistance_fOhm_m2": 0.895, "conductance_per_fOhm_m2": 0.6791, "perfect_crystal's_ballistic_conductance_per_fOhm_m2": 1.73, "percent_of_channels_reflected": 60.8, "program's_estimate_of_the_k_sum's_error_in_the_conductance_percent": 0.8}, "LAK": {"specific_resistance_fOhm_m2": 0.899, "conductance_per_fOhm_m2": 0.6799, "perfect_crystal's_ballistic_conductance_per_fOhm_m2": 1.75, "percent_of_channels_reflected": 61.1, "program's_estimate_of_the_k_sum's_error_in_the_conductance_percent": 0.8}}, "clean_boundary's_specific_resistance_fOhm_m2": {"r²SCAN": 0.544, "PBEsol": 0.544, "LAK": 0.55}, "added_resistance_fOhm_m2": {"r²SCAN": 0.352, "PBEsol": 0.351, "LAK": 0.349}, "added_as_percent_of_the_clean": {"r²SCAN": 65, "PBEsol": 65, "LAK": 63}, "agreement": "All 3 methods with a value have it raise the resistance, by 63% to 65%.", "in_r²SCAN": {"guest's_neighbours_within_1.25_times_its_shortest_bonds_A": {"Ru": [2.66, 2.8, 2.8, 2.8, 2.8, 3.02, 3.02, 3.04, 3.04, 3.04, 3.04], "Mg": [2.7, 2.7]}, "widening_over_the_clean_boundary_A": 0.22, "grains'_slide_from_the_start_A": 0.0, "largest_change_in_a_distance_under_3.5_A_from_the_start_A": 0.07, "guest's_Bader_charge_e": 1.57}, "notes_on_the_results": {"doubts": ["In r²SCAN and PBEsol and LAK this cell or the clean one lacks the second, refined self-consistent run, so their difference is less sure.", "In the transmission's longer slab r²SCAN leaves a force of 0.10 eV/Å on a relaxed atom."]}}], "the_boundary": {"about": "In r²SCAN, for the clean boundary in the periodic bicrystal. A bond joins atoms within 3.24 Å. An atom is disturbed if its neighbours lie, as a root mean square, over a tenth of the shortest bond from their places in either grain.", "lattice_constants_A": [2.704, 2.704, 4.262], "energy_J_m2": 0.97, "excess_volume_A3_per_A2": 0.09, "repeat's_area_A2": 17.1, "the_boundary's_plane_is": "a mirror", "disturbed_atoms_per_nm2": 11.7, "net_bonds_missing_per_nm2": 0.0, "shortest_distances_A": {"bicrystal": {"Ru–Ru": 2.53}, "bulk": {"Ru–Ru": 2.64}}}, "structure_at_5.84_guests_per_nm2": {"guest's_place_among_the_atoms_between_counted_from_0": 12, "repeat_in_the_plane_A": [[2.7041, 0.0, 0.0], [0.0, 6.3328, 0.0]], "lower_crystal": {"fills_the_heights_below_A": 3.204, "vectors_A": [[-2.7041, 0.0, 0.0], [0.0, -6.3328, 0.0], [1.352, 1.732, 1.5762]], "atoms_A": [["Ru", 0.0, 4.458, 6.094], ["Ru", 1.352, 3.601, 8.195]]}, "atoms_between_A": [["Ru", 0.0, 4.739, 3.468], ["Ru", 1.352, 2.74, 4.515], ["Ru", 1.352, 0.156, 5.028], ["Ru", 0.0, 4.465, 6.087], ["Ru", 0.0, 1.862, 6.639], ["Ru", 1.352, 6.196, 7.675], ["Ru", 1.352, 3.612, 8.161], ["Ru", 0.0, 1.604, 9.261], ["Ru", 0.0, 5.357, 9.797], ["Ru", 1.352, 3.346, 10.758], ["Ru", 1.352, 0.767, 11.324], ["Ru", 0.0, 2.475, 12.804], ["Mg", 0.0, 5.139, 12.805], ["Ru", 1.352, 0.768, 14.285], ["Ru", 1.352, 3.347, 14.851], ["Ru", 0.0, 5.358, 15.812], ["Ru", 0.0, 1.605, 16.348], ["Ru", 1.352, 3.613, 17.448], ["Ru", 1.352, 6.197, 17.934], ["Ru", 0.0, 1.863, 18.97], ["Ru", 0.0, 4.466, 19.522], ["Ru", 1.352, 0.158, 20.581], ["Ru", 1.352, 2.741, 21.094], ["Ru", 0.0, 4.741, 22.141]], "upper_crystal": {"fills_the_heights_above_A": 22.405, "vectors_A": [[2.7041, 0.0, 0.0], [0.0, 6.3328, 0.0], [-1.352, -1.732, 1.5762]], "atoms_A": [["Ru", 1.352, 3.603, 17.414], ["Ru", 0.0, 4.46, 19.515]]}}, "run_times": ["r²SCAN relaxation between two leads, in our DFT code, 2 runs (42 atoms): 48 to 192 s each on 16 vCPUs (AMD EPYC, Intel Xeon).", "r²SCAN relaxation of a bicrystal and its third vector, in our DFT code (128 atoms): 187 s on 32 vCPUs (AMD EPYC).", "r²SCAN relaxation of a bicrystal and its third vector, in our DFT code (128 atoms): 11 s on one H200.", "r²SCAN relaxation between two leads, in our DFT code (168 atoms): 26 s on one H100.", "r²SCAN transmission in our DFT code, 2 runs (124 to 248 atoms): 107 to 326 s each on one H100.", "PBEsol transmission in our DFT code, 2 runs (124 to 248 atoms): 109 to 260 s each on one H100.", "LAK transmission in our DFT code, 2 runs (124 to 248 atoms): 118 to 343 s each on one H100.", "r²SCAN transmission in our DFT code, 2 runs (62 atoms): 333 to 2,310 s each on 16 vCPUs (AMD EPYC, Intel Xeon).", "PBEsol transmission in our DFT code, 2 runs (62 atoms): 295 to 626 s each on 16 vCPUs (AMD EPYC).", "LAK transmission in our DFT code, 2 runs (62 atoms): 379 to 2,533 s each on 16 vCPUs (AMD EPYC, Intel Xeon).", "r²SCAN relaxation of a bicrystal and its third vector, in our DFT code, 4 runs (32 to 64 atoms): 30 to 434 s each on 16 vCPUs (AMD EPYC, Intel Xeon).", "r²SCAN relaxation between two leads, in our DFT code (84 atoms): 90 s on 32 vCPUs (AMD EPYC)."]}